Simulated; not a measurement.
{"formula": "Cs2AgCrCl6", "space_group": "Fm-3m", "property": "magnetocrystalline anisotropy and orbital moments", "method": {"name": "r²SCAN with spin–orbit coupling, in the projected form, by second variation", "program": "dft", "known_error": "On insulators with first-row d³ or high-spin d⁵ ions in our tests, it missed the measured anisotropy by up to 0.35 meV per magnetic atom. On eight of those in the DFT code, second variation missed by up to 0.13 meV, which was half of that crystal's measured value, and gave the wrong sign for one with a tiny anisotropy. r²SCAN has no unique form for spins that can tilt. On 60 random magnets with small cells, in the DFT code but with older PAW data and coarser k-meshes, the spin–orbit part in its multicollinear form, which we trust less, differed from the projected form's by a median of 21%, and had the other sign for 6. In the projected form, second variation came within 10% of self-consistent runs for 56 of the 58 of those that had both."}, "notes": ["Spin–orbit coupling is added to the collinear state by second variation. In r²SCAN the spin moments within atomic spheres are Cr ±2.74 μB. This calculation leaves out the U, so its moments and gap differ from the ground state's. Without spin–orbit coupling, and on a rough k-mesh, the gap is about 2.0 eV.", "The anisotropy is for 0 K, and includes the dipolar energy. We haven't tested the orbital moments against measurements.", "The remaining notes are on the crystal's structure and ground state.", "In our tests on five chlorides and bromides, the gap in r²SCAN with a U was up to 1.5 eV too narrow.", "r²SCAN+U+rVV10 can choose the wrong magnetic order, or give one to a crystal that really has none."], "caution": "Some of these results are doubtful; see the notes after them.", "structure": {"cell": {"a": 10.147}, "sites": [["Cs", "8c", 0.25, 0.25, 0.25], ["Ag", "4a", 0, 0, 0], ["Cr", "4b", 0.5, 0.5, 0.5], ["Cl", "24e", 0.2658, 0, 0]], "relaxed_in": "r²SCAN+U+rVV10 (U = 1 eV on Cr)", "starting_structure": "a calculated one from the Alexandria database"}, "values": {"anisotropy_constant_MJ_per_m3": -0.0084, "anisotropy_energy_meV_per_magnetic_atom": -0.014, "easy_plane_at_right_angles_to": "c", "direction_is_clear_of_the_known_error": false, "orbital_moments_μB": {"spins along c": {"Ag": 0.004, "Cr": -0.021}, "spins along a": {"Ag": 0.0, "Cr": -0.021}}}, "ground_state": {"method": "r²SCAN+U+rVV10", "program": "dft", "energy_above_hull_meV_per_atom": 0, "magnetic_order": "antiferromagnetic"}, "notes_on_the_results": {"notes": ["In the calculated order, spins are opposed in 2/3 of the Cr–Cr pairs at 7.17 Å and in none at 10.15 Å. The real crystal's pattern can be another.", "The spins come out lying in the plane at right angles to c. Along c they cost 0.0137 meV per magnetic atom more, so K = −0.0084 MJ/m³. K is less than semilocal functionals usually miss by in an insulator, so which direction is easier isn't settled. The order has less symmetry than the crystal, and this is for the domain whose spins are reversed by the shortest step along [011] and kept by that along [110].", "In meV per magnetic atom, the energy along a less that along c is made of −0.0079 from spin–orbit coupling in second variation and −0.0058 from the dipolar fields between the atoms (without a sample's shape). Half the change in each element's spin–orbit energy is Cs +0.0002, Ag −0.0041, Cr −0.0032, Cl −0.0007. That splits what two elements cause together equally between them, and would add up to the first part if second order were exact.", "Orbital moments are means over a site's atoms, projected on orthogonalised (Löwdin) atomic orbitals, in second variation, and positive where parallel to the atom's spin.", "The dipolar part is summed over the spin density of the run without spin–orbit coupling. It leaves out each atom's field on itself, taking an atom to be all the points that lie nearest to it.", "In its projected form, r²SCAN sees the spin density only along the direction that is being tested, so a tilt of the spins away from that direction has no exchange field.", "The finest k-mesh has 256 points, with a smearing of 0.05 eV. The directions are compared by their free energies at that smearing. The PAW data and the cutoff, of 528 eV, are the defaults of the DFT code."]}, "run_times": {"this_property": ["r²SCAN single point (20 atoms, 32 k-points, spin-polarised): 8 s on 8 vCPUs (Intel Xeon).", "NumPy and SciPy, dipolar sum over the spin density: 8 s on 8 vCPUs (Intel Xeon).", "r²SCAN single point with force-theorem magnetic anisotropy, continued from the converged state, 2 runs (20 atoms, 32 k-points, spin-polarised): 39 s and 83 s (256-point k-mesh for the non-self-consistent bands) on 8 vCPUs (Intel Xeon).", "Together these used 18 vCPU-minutes."]}}